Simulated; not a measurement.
{"formula": "SnNbI6", "space_group": "C2/m", "property": "refractive index and optical absorption", "method": {"name": "r²SCAN+rVV10 by independent particles, moved to HSE06's gap, without excitons, local fields, phonons or spin–orbit coupling", "program": "dft", "known_error": "We have no test on magnets, and in our tests on 54 other crystals with direct gaps over 1.2 eV, it missed the refractive index measured below the gap by 3% on average."}, "notes": ["In a magnet one shift for all transitions is crude, and those within an ion's own shell, which colour many such crystals, are missing. Local fields would lower the index and the absorption most for light polarised perpendicular to its chains. If p, d or f levels of I form a band edge, spin–orbit coupling mixes them, which can brighten a weak or forbidden transition, though not one that parity forbids.", "Spin–orbit coupling, which is left out, may change the gap and this spectrum.", "The onsets share the error of HSE06's gap. In our one test on a magnet of a 4d or 5d metal HSE06's gap was about 2 eV wider than the measured one, and in 44 magnetic insulators of 3d metals it missed by 0.7 eV on average.", "The remaining notes are on the crystal's structure and ground state.", "Without a U, the gap in r²SCAN+rVV10 of a compound with moments on an open d shell can be several times too narrow.", "r²SCAN+rVV10 can choose the wrong magnetic order, or give one to a crystal that really has none."], "caution": "The crystal's structure or ground state is in some doubt; see the notes after the results.", "values": {"refractive_index_at_long_wavelengths": 2.7, "electronic_permittivity": 7.27, "refractive_index_at_589_nm": 2.49, "refractive_index_at_589_nm_by_polarisation": {"at 23° from a": 2.37, "at 31° from c": 2.51, "at 11° from b": 2.61}, "birefringence_at_long_wavelengths": 0.592, "birefringence_at_589_nm": 0.241, "abbe_number": null, "onset_of_direct_absorption_at_1_per_μm_eV": 0.99, "onset_above_band_gap_eV": 0.13, "onset_of_direct_absorption_at_10_per_μm_eV": 1.4, "direct_absorption_at_589_nm_per_μm": 12, "efficiency_of_an_ideal_solar_cell_0.5_μm_thick_by_direct_absorption_percent": 25.9}, "structure": {"cell": {"a": 7.063, "b": 12.449, "c": 7.627, "beta": 83.97}, "sites": [["Sn", "2a", 0, 0, 0], ["Nb", "2c", 0, 0, 0.5], ["I", "4i", 0.3239, 0, 0.2448], ["I", "8j", 0.1625, 0.1572, 0.701]], "relaxed_in": "r²SCAN+rVV10", "starting_structure": "a calculated one from the Alexandria database"}, "ground_state": {"method": "r²SCAN+rVV10", "program": "dft", "energy_above_hull_meV_per_atom": 59, "magnetic_order": "antiferromagnetic"}, "notes_on_the_results": {"notes": ["Every transition is moved up by 0.47 eV, which makes the least direct gap 0.94 eV, as in HSE06. The band gap in HSE06 is 0.86 eV, and without phonons nothing is absorbed between the two.", "The transition across r²SCAN+rVV10's least direct gap is forbidden or nearly so: its Kane energy 2|p|²/m is under 0.01 eV. No transition at that point up to 3.0 eV higher has a mean Kane energy of 1 eV.", "The polarisations' onsets lie close together: their spread, from where one reaches 1 per μm to where all do, is 0.06 eV.", "Up to 8 eV, the mean ε₂, smoothed by 0.1 eV, has peaks of 3.7 at 1.4 eV, 3.8 at 2.4 eV and 7.5 at 4.9 eV.", "Light of 589 nm lies above the direct gap, so the index there is the real part of a complex one, which we haven't tested and which can change fast with the wavelength. The mean index doesn't rise from 656 nm to 486, where it is 2.79 and 2.38, so it has no Abbe number.", "Sunlight (AM1.5G) offers 52.1 mA/cm² above the band gap of 0.86 eV, of which a film 500 nm thick on a mirror, with no reflection at its front, absorbs 49.0 by direct transitions. With only the radiative loss of a perfect absorber with that gap, a film's efficiency would be 25.9%.", "The remaining notes are on the crystal's structure and ground state.", "The crystal's relaxation moved far from the starting structure."]}, "run_times": {"this_property": ["HSE06 single point with band energies, 2 runs (16 atoms, 12 k-points, bands at 8 k-points, spin-polarised): 69 to 88 s each on 32 vCPUs (Intel Xeon).", "PBEsol+U single point, 6 runs (16 atoms, 4 k-points, spin-polarised): 12 to 15 s each on 4 vCPUs (Intel Xeon), summing to 80 s.", "PBEsol+U search for the lowest filling of the orbitals (16 atoms, 4 k-points, spin-polarised, light settings): 2.7 min on 4 vCPUs (Intel Xeon).", "r²SCAN+rVV10 single point with independent-particle optics (16 atoms, 72 k-points, 36-point k-mesh for the optics, 250 bands, k·p interpolation between the k-points, spin-polarised): 2.0 min on 16 vCPUs (Intel Xeon).", "r²SCAN+rVV10 single point with independent-particle optics (16 atoms, 72 k-points, 1 k-point for the optics, 33 empty bands, spin-polarised): 3.3 min on 16 vCPUs (Intel Xeon).", "Together these used 3.1 vCPU-hours."]}}